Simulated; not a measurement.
{"property": "XPS core-level shifts at a defect", "host": "cuprite Cu₂O", "formula": "Cu2O", "space_group": "Pn-3m", "defect": "Cl on a site of O next to an interstitial H", "symbol": "Cl_O–H_i(0)", "charge": 0, "series": ["Core-level shifts of Cl in cuprite Cu₂O", "Core-level shifts of the host's atoms around a guest on a site of O next to an interstitial H in cuprite Cu₂O"], "method": "Every value is calculated by DFT, and not measured, in the plane-wave PAW program VASP 6.6.1. The cell has 120 sites, on a lattice from r²SCAN in our DFT code, with one mean-value k-point, a cutoff of 410 eV, a finer grid for the density than usual and the PAW files Cl_GW, Cu, H and O. The start is the lowest state of this charge in an earlier search of many sites, shapes and spins, in r²SCAN and HSE06. Its relaxation is in the meta-GGA r²SCAN, as a closed shell. That state's bonds, charges and core levels are used to choose at most three atoms, within 5.5 Å of the defect. On that structure, r²SCAN, the screened hybrid HSE06 and the GGA PBEsol give each one's binding energy as the difference of two total energies (ΔSCF), without and with a whole core hole. Its electron leaves the cell, the valence electrons relax, and the atoms and the other core electrons are held. The hole has no spin, and there is no spin–orbit coupling. Such an energy holds a constant of the PAW file, so only its shift is given, from a reference in the same supercell. Our own code aligns each cell with the perfect one by its far atoms' core levels, and takes out the potential of a charged defect's images, as Kumagai and Oba's point charges (Phys. Rev. B 89, 195205) in the crystal's calculated static permittivity. Bader charges are from critic2, with the smooth valence density summed in the whole density's basins, so they can differ from all-electron ones. The warm-ups start from neutral atoms' density, which in a charged cell draws a harmless warning from VASP's mixer (BRMIX).", "definitions": "A positive shift is to a higher binding energy. It's that between two peaks of one sample, with one Fermi level, in the limit of few defects. A defect that moves the Fermi level also moves all the peaks together, which isn't counted. A charged defect's own potential is counted, with no screening by free carriers or by a nearby defect of the other sign. The initial-state part is from the Kohn–Sham core level in the ground state, and the screening part is the rest, which is negative where the electrons screen the hole better than at the reference. The final state is the one that an SCF with a closed shell reached, and there are no satellites, widths or intensities. Few atoms lie beside a dilute defect, so a shift doesn't show that its peak could be seen. A small v is a vacancy.", "lab_check": "This method missed its lab check, whose mark was a mean miss of 25%. On 36 shifts of a host's atom with one or two known bonds changed, r²SCAN's mean miss was 0.63 eV, or 56% of the measured shifts' mean size (59% in HSE06 and 52% in PBEsol). Of the 34 that were measured at 0.3 eV or more, it gave 33 the right sign and 1 almost no shift, but it gave the smaller shift of Si–H in silicon the wrong sign. All are lines of O, C, Si, Ge or As, so no metal's line was checked, and none was measured at a lone defect in a bulk crystal. They are of the same bond at a surface, at an interface or in a film, where its strain, screening and charge differ. Our shift was too large in 13 of the 14 where our defect was charged (mostly O–H), and too small in 15 of the 22 where it was neutral. On 6 shifts between two forms of a guest, mostly in heavily doped or implanted samples, r²SCAN's mean miss was 2.55 eV (89%), with every sign right. Most of that miss is from two shifts in SiO₂ between forms of opposite charge, which it made about 2.5 times too large.", "known_error": "In our tests in r²SCAN, a cell about twice as large moved 35 shifts at 16 charged defects by a mean 0.02 eV (1.5% of their mean size) and at most 0.08, and 12 shifts at 6 neutral ones by a mean 0.04 eV (6%) and at most 0.15, at a deep defect in silicon. A cutoff of 600 eV with harder PAW files for the light elements moved 20 shifts by a mean 0.01 eV (0.7%). Like atoms' core levels in the perfect cells differ by up to 0.04 eV, and mostly by under 0.01, so a shift of under 0.1 eV means little. Searching 61 defects again, with three times the random moves, found a lower state at 7 of their 183 stable charges (4%).", "notes": ["H has no core level."], "lines": [{"line": "Cl 2p", "atom": "Cl3", "which": "the defect's own Cl", "neighbours_in_r²SCAN": "5 Cu at 2.19 to 2.77 Å", "Bader_charge_in_r²SCAN_e": -0.65, "against": "the line of Cl_O(+1) in the same crystal", "shift_eV": {"r²SCAN": -3.24, "HSE06": -3.53, "PBEsol": -3.12}, "agreement_between_methods": "The three methods agree on the sign. They span 0.41 eV, or 12% of their mean size.", "parts_in_r²SCAN_eV": {"initial_state": -3.17, "screening": -0.07}, "alignment_and_images_included_in_r²SCAN_eV": -0.47, "reference_sites_in_r²SCAN": [{"neighbours": "4 Cu at 2.13 Å", "Bader_charge_e": -0.55}]}, {"line": "Cu 2p", "atom": "Cu1", "which": "part of the defect itself, on no site of Cu's own or sharing one", "neighbours_in_r²SCAN": "1 O at 1.96 Å, 1 Cl at 2.19 Å and 2 Cu at 2.41 to 2.52 Å", "Bader_charge_in_r²SCAN_e": 0.43, "against": "the line of Cu in the perfect crystal", "shift_eV": {"r²SCAN": -0.14, "HSE06": -0.08, "PBEsol": -0.14}, "agreement_between_methods": "The three methods don't settle the sign, as at least one is within 0.1 eV of zero. They span 0.06 eV, or 50% of their mean size.", "parts_in_r²SCAN_eV": {"initial_state": -0.58, "screening": 0.44}, "alignment_and_images_included_in_r²SCAN_eV": 0.06, "reference_sites_in_r²SCAN": [{"neighbours": "2 O at 1.84 Å", "Bader_charge_e": 0.55}]}, {"line": "O 1s", "atom": "O7", "which": "of the O at and around the defect, the one with the largest initial-state shift, which is on or near a site of its own, 2.0 Å from the nearest part of the defect", "neighbours_in_r²SCAN": "4 Cu at 1.82 to 1.96 Å", "Bader_charge_in_r²SCAN_e": -1.09, "against": "the line of O in the perfect crystal", "shift_eV": {"r²SCAN": -0.46, "HSE06": -0.48, "PBEsol": -0.45}, "agreement_between_methods": "The three methods agree on the sign. They span 0.03 eV, or 6% of their mean size.", "parts_in_r²SCAN_eV": {"initial_state": -0.37, "screening": -0.09}, "alignment_and_images_included_in_r²SCAN_eV": 0.06, "reference_sites_in_r²SCAN": [{"neighbours": "4 Cu at 1.84 Å", "Bader_charge_e": -1.1}]}], "structure_in_r²SCAN": {"shape": "One Cu lies between the sites, with 1 O at 1.96 Å, 1 Cl at 2.19 Å and 2 Cu at 2.41 to 2.52 Å. One H lies between the sites, with 3 Cu at 1.55 to 1.61 Å. One Cl lies between the sites, with 5 Cu at 2.19 to 2.77 Å and 1 H at 2.83 Å. A 2-fold site of Cu is empty, 1.06 Å from the Cu, 3.44 Å from the H and 1.14 Å from the Cl. A 4-fold site of O is empty, 2.61 Å from the Cu, 1.60 Å from the H and 1.33 Å from the Cl. The two empty sites are 1.84 Å apart.", "largest_force_eV_per_Å": 0.03, "triplet_above_the_closed_shell_at_this_structure_and_k_point_eV": 1.01, "nearest_and_most_shifted_atoms": {"columns": "atom, x, y and z (Å from the defect's middle), Bader charge (e), and initial-state shift (eV; Cl 2p, Cu 2p and O 1s) from its own site in the perfect crystal, or for one of the defect's own atoms from its reference", "rows": ["Cu1 -1.643 -0.552 0.769 +0.43 -0.58", "H2 1.245 1.392 -1.426 -0.28 –", "Cl3 0.524 -0.592 0.451 -0.65 -3.17", "Cu4 -0.236 1.709 -1.770 +0.40 +0.36", "Cu5 1.460 1.703 0.126 +0.48 -0.11", "Cu6 1.486 -0.153 -1.792 +0.48 -0.11", "O7 -1.920 -1.994 2.068 -1.09 -0.37", "O8 2.745 2.673 -2.722 -1.09 -0.24", "Cu9 1.673 3.742 -1.617 +0.56 -0.04", "Cu10 -2.789 1.560 0.591 +0.56 +0.54", "Cu11 1.674 1.575 -3.796 +0.56 +0.00", "Cu12 3.698 1.543 -1.582 +0.56 +0.00", "Cu13 -2.728 -0.596 -1.508 +0.57 +0.35", "Cu14 -2.886 -0.774 3.023 +0.54 +0.18", "Cu15 -2.802 -2.889 0.747 +0.54 +0.14", "Cu16 1.726 -2.973 0.780 +0.59 -0.51", "Cu17 1.717 -0.799 2.941 +0.59 -0.44", "O18 2.798 -1.863 1.848 -1.10 -0.31"]}, "references": {"Cl_O(+1)": "One Cl lies on a 4-fold site of O, with 4 Cu at 2.13 Å."}, "primitive_cell_Å": ["4.2470 0.0000 0.0000", "0.0000 4.2470 0.0000", "0.0000 0.0000 4.2470"], "supercell_matrix": [[-2, 1, 2], [2, -2, 1], [2, 1, 2]], "nearest_image_Å": 12.7}, "run_times": ["r²SCAN relaxation in VASP, with core levels and a triplet's single point, 2 runs (120 to 121 atoms): 814 to 3,803 s each on 16 vCPUs (AMD EPYC).", "r²SCAN relaxation of the perfect cell in VASP, with core levels (120 atoms): 454 s on 16 vCPUs (AMD EPYC).", "r²SCAN single point in VASP, and its Bader charges in critic2, 3 runs (120 to 121 atoms): 377 to 458 s each on 16 vCPUs (AMD EPYC, Intel Xeon).", "r²SCAN single points without a core hole and with each, in VASP, from a semilocal warm-up, 4 runs (120 to 121 atoms): 505 to 1,181 s each on 16 vCPUs (AMD EPYC).", "HSE06 single point without a core hole, in VASP, from a semilocal warm-up, 3 runs (120 to 121 atoms): 1,612 to 2,328 s each on 16 vCPUs (AMD EPYC, Intel Xeon).", "HSE06 single point with a core hole, in VASP, from a semilocal warm-up, 6 runs (120 to 121 atoms): 1,105 to 2,310 s each on 16 vCPUs (AMD EPYC, Intel Xeon).", "PBEsol single points without a core hole and with each, in VASP, from a semilocal warm-up, 4 runs (120 to 121 atoms): 308 to 587 s each on 16 vCPUs (AMD EPYC).", "PBEsol single point without a core hole, in VASP, from a semilocal warm-up (120 atoms): 175 s on 16 vCPUs (AMD EPYC)."]}